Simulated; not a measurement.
{"formula": "SrCaSi", "space_group": "Pnma", "property": "band gap under pressure", "method": {"name": "r²SCAN, from cells of slightly less and more volume with the shape and atoms relaxed, at 0 K", "program": "dft", "known_error": "In our tests of r²SCAN on nine mostly stiff crystals without moments, the gap's dE/d ln V was on average 1.0 eV from the measured one and its dE/dP 7 meV per GPa, though a soft crystal's error per GPa can be many times that."}, "values": {"gap_slope_with_pressure_meV_per_GPa": -28.8, "gap_slope_with_log_volume_eV": 1.07, "least_direct_gap_slope_with_log_volume_eV": 1.1, "hydrostatic_bulk_modulus_GPa": 37.1}, "structure": {"cell": {"a": 8.098, "b": 4.933, "c": 9.097}, "sites": [["Sr", "4c", 0.0222, 0.25, 0.1794], ["Ca", "4c", 0.1475, 0.25, 0.5744], ["Si", "4c", 0.2681, 0.25, 0.895]], "relaxed_in": "r²SCAN", "starting_structure": "a measured one from the Crystallography Open Database"}, "ground_state": {"method": "r²SCAN", "program": "dft", "energy_above_hull_meV_per_atom": 0, "band_gap_eV": 0.69, "magnetic_order": "none"}, "notes_on_the_results": {"notes": ["With 2% less and more volume (steps of 0.02 in ln V), and the shape and atoms relaxed, the pressure changes by +0.77 and −0.71 GPa, which is a bulk modulus of 37.1 GPa. Each 1% of volume changes a by 0.39%, b by 0.28% and c by 0.33%.", "The r²SCAN gap changes by −22 meV when squeezed and by +21 meV when stretched, so dE/d ln V is 1.07 eV and dE/dP is −28.8 meV per GPa.", "The least direct gap changes by −23 meV when squeezed and by +21 meV when stretched, so its dE/d ln V is 1.10 eV and its dE/dP is −29.7 meV per GPa.", "The remaining notes are on the crystal's structure and ground state.", "At its size, the gap in r²SCAN is typically 20 to 40% too narrow, by our tests, and can be under half the real one."]}, "run_times": {"this_property": ["r²SCAN relaxation in a fixed cell, 6 runs (12 atoms, 108 k-points): from 7 s (1 step) to 14 s (4 steps) on 16 vCPUs (AMD EPYC), summing to 62 s.", "r²SCAN single point with band energies, 3 runs (12 atoms, 60 k-points, bands at 48 k-points): 5 to 6 s each on 16 vCPUs (AMD EPYC), summing to 17 s.", "Together these used 21 vCPU-minutes."]}}